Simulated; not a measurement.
{"formula": "NbFe4Zn", "space_group": "F-43m", "property": "orbital make-up of the electronic states", "method": {"name": "r²SCAN, with Löwdin's projections of the states", "program": "our DFT code", "known_error": "In our tests on 61 crystals, our DFT code and VASP agreed within 0.05 eV on a centre and 1 point on a share nine times in ten, but another choice of orbitals often changes a share by 10 to 60% of itself, and typically moves a centre by 0.1 eV, or by 0.3 for an early metal's d and 0.7 for a metal's p."}, "notes": ["Our DFT code projects the states on free atoms' orbitals, made orthogonal by Löwdin's method, and our own script averages over energy, so counts and shares are approximate.", "A shell's centre is the mean energy of the middle 80% of its filled states, over all its element's atoms, and its marks are the means around their 10% and 90% points. Its count includes its share of the bonds, so a formally empty shell has one too.", "In our tests against measurement (in arXiv:1505.05245 and arXiv:2007.11150), r²SCAN put the d states of Zn and Cd 1.6 to 3.2 eV too high.", "Energies are from the Fermi level, and states are counted down to −12 eV, or −17 for Nb 4d and Zn 3d. A shell may have gaps between its marks, so its centre is a mean and needn't be a level. Weight in a distant band can pull a mark far out, and the centre too.", "Densities of states are of both spins, and are converged to about 5%, except beside narrow peaks and in dips. Those at the Fermi level are averaged over about 0.1 eV, so beside a steep edge they take in its tail.", "The rest of the states lies in shells that aren't named, such as most elements' outer s, or in no orbital, as between the atoms. Most metals' empty p shells aren't projected on, so their neighbours' counts and shares take in part of that weight.", "The remaining notes are on the crystal's structure and ground state.", "r²SCAN puts the magnetic metals Cr, Fe and Co too low in energy beside many of their compounds, so one that has been made can seem unstable, most of all where that element is among its competing phases.", "r²SCAN can give a metal moments that are too large, or that the real one lacks, and can choose the wrong order."], "structure": {"cell": {"a": 6.761}, "sites": [["Nb", "4a", 0, 0, 0], ["Fe", "16e", 0.6243, 0.6243, 0.6243], ["Zn", "4c", 0.25, 0.25, 0.25]], "relaxed_in": "r²SCAN", "starting_structure": "a calculated one from the Open Quantum Materials Database"}, "values": {"filled_shells": {"Nb 4d": {"electrons_per_atom": 4.5, "centre_eV": -2.59, "lower_mark_eV": -5.1, "upper_mark_eV": -0.7}, "Fe 3d": {"electrons_per_atom": 6.8, "centre_eV": -2.43, "lower_mark_eV": -4.3, "upper_mark_eV": -0.8}, "Zn 3d": {"electrons_per_atom": 9.9, "centre_eV": -7.27, "lower_mark_eV": -7.4, "upper_mark_eV": -7.0}}, "states_at_the_fermi_level_per_eV_per_atom": 0.41, "mean_states_per_eV_per_atom_in_ranges_from_the_fermi_level": {"−1.5 to 0 eV": 1.07, "−0.3 to 0 eV": 0.63, "0 to 0.3 eV": 0.44, "0 to 1.5 eV": 0.63}, "shares_at_the_fermi_level_percent": {"Fe 3d": 63, "Nb 4d": 15, "the rest": 22}, "states_at_the_fermi_level_per_eV_per_atom_of_its_element": {"Nb 4d": 0.37, "Fe 3d": 0.39, "Zn 3d": 0.011}}, "ground_state": {"method": "r²SCAN", "program": "our DFT code", "energy_above_hull_meV_per_atom": 71, "magnetic_order": "ferrimagnetic"}, "notes_on_the_results": {"notes": ["Within 1.5 eV of the Fermi level the density of states, per eV and atom and averaged over about 0.1 eV, is highest (1.85) at −1.45 eV. It stays above half of that from −2.73 to −0.93 eV, which reaches beyond those 1.5 eV. Within 1.5 eV of the Fermi level it is lowest (0.38) at +0.05 eV."]}, "run_times": {"this_property": ["Our DFT code, r²SCAN single point with density of states (6 atoms, 9×9×9 k-mesh, 17×17×17 k-mesh for the density of states, spin-polarised): 64 s on 4 vCPUs (AMD EPYC)."]}}